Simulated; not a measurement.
{"material": "amorphous SiO₂/largely crystalline HfO₂ with an oxide layer of 75% Lu and 25% Dy", "family": "dipole layers between amorphous silica and largely crystalline hafnia", "design": {"dopant": "Dy", "codopant": "Lu", "share": 75}, "added_cations_1e14_per_cm2": {"Dy": 1.81, "Lu": 5.44}, "method": "Learned potentials made this structure. NEP89 quenched the two films, and PET-MAD relaxed them, and then, with every mass set to 25 u, melted the middle of the stack at 5000 K, held it at 3200 K for 4.5 ps, cooled it to 1400 K in 9 ps and then to 100 K, and relaxed it. r²SCAN in our DFT code at 500 eV (PAW, Γ point, dipole correction) then relaxed it for up to 12 steps, towards 0.12 eV/Å. Atoms tagged 0 stayed where the potentials put them, and those tagged 2 moved as one body. The undoped stacks' and crystalline oxides' values were calculated beforehand in our DFT code, with the same PAW files. A threshold shift is the vacuum step of a blank, which is the same stack with a layer of HfO₂, less this stack's. The learned potential is poor for open 4f shells, so it melted Y in place of Dy, and only the DFT relaxation tells the two apart. There Dy is trivalent, with its 4f electrons held in the core, so their levels are left out of the gap.", "check_against_measurements": "This method missed its check: for six elements, differences between mean shifts were 0.32 V off, where 0.25 was allowed and predicting no change gives 0.44. That supports a large change's direction, and not its size. The other quantities are unchecked. Measured with Dy alone, in other stacks: about −0.25 V from a 1 nm cap, of which an unknown share reached the interface (Van Elshocht et al., Journal of Vacuum Science and Technology B 27, 209, 2009). No measured shift was compared for Lu.", "limits": "There is no silicon channel, gate metal or fixed charge, and the layer was put at the interface by hand. The potentials have no explicit long-range electrostatics. PET-MAD's energies favour large dipoles more than r²SCAN's do, so it probably exaggerates differences between layers. The slab's free faces can set its gap. The melt's height is fixed by an assumed volume for each oxide, which the added thickness mostly repeats.", "note": "This is one small glass. Its step scatters from glass to glass by 0.6 to 1.2 V, depending on the layer, so only the mean of many is a prediction. A state's shares are as our DFT code divides it among the atoms, and another division would give other shares.", "caution": "Some of these results are doubtful; see the notes after them.", "zero_of_the_shifts": "The blank only adds HfO₂ to HfO₂, which should shift nothing, yet its vacuum step lies 0.26 ± 0.05 V from that of the stack with no layer, for an unknown cause. So the zero of these shifts is unsure by about that much, and those from the blank were mostly more negative than the measured ones.", "threshold_shift_of_all_cells_V": {"mean": -0.384, "standard_error": 0.072, "cells": 127, "mean_from_the_stack_with_no_layer": -0.117}, "r2SCAN": {"vacuum_step_hafnia_less_silica_eV": 0.056, "slab_gap_eV": 3.715, "highest_filled_state_shares": {"O": 0.95, "Si": 0.0, "Hf": 0.04, "Lu": 0.0, "Dy": 0.0}, "lowest_empty_state_shares": {"O": 0.65, "Si": 0.23, "Hf": 0.03, "Lu": 0.08, "Dy": 0.01}, "threshold_shift_V": -1.032, "largest_force_left_eV_per_angstrom": 0.397, "dopants": {"Dy": {"effective_coordination_number": 5.78, "oxygen_bond_angstrom": 2.273, "share_of_its_oxygens_on_Si": 0.3, "share_of_its_oxygens_on_Hf": 0.7}, "Lu": {"effective_coordination_number": 5.05, "oxygen_bond_angstrom": 2.216, "share_of_its_oxygens_on_Si": 0.74, "share_of_its_oxygens_on_Hf": 0.3}}, "Si_O_Si_bridges": 37, "oxygens_on_one_Si": 22, "O_O_bonds": 0}, "structure_from_the_learned_potentials": {"cell_angstrom": [10.5, 10.5, 29.0], "elements": "O O O O O O Si O Si Si Si O O O O O Si Si Si O O O O O O Si Si Si O O O Si O O O O Si O O O O Si O O O O Si Si O O Si Si O O Si O O O O O Si Si Si Si O O O Si O O O Si O O Hf O O Hf O Hf O O O Hf O Hf O O O O Hf O Hf Hf Hf Hf O O O O O O Hf O O O Hf O Hf O O O O Hf O O Hf Hf O O O Hf O O Hf O Hf O O O Hf Hf O O O Hf Hf O O O O Hf O O Lu O O Lu Dy O Dy O O O Lu Lu Lu O O O O Lu O O", "tags": "10111001101101000101001001100010000101111001000010001111001111100101010121112212222122111221211121121122211112112222121221122112211122122111222111111111111111111111", "positions_angstrom": [[8.199, 2.617, 9.964], [5.072, 6.774, 6.544], [5.601, 6.347, 12.274], [6.265, 3.912, 13.299], [3.566, 7.901, 12.374], [7.881, 7.636, 6.207], [1.552, 8.604, 6.55], [3.983, 7.033, 10.113], [3.083, 5.756, 9.708], [4.148, 9.952, 6.382], [1.508, 0.328, 14.33], [7.868, 5.832, 13.801], [2.979, 3.093, 6.451], [1.658, 10.225, 12.783], [3.766, 5.393, 8.274], [9.77, 1.144, 8.639], [4.413, 2.364, 6.683], [7.574, 9.146, 14.625], [8.202, 1.289, 9.043], [3.297, 4.521, 10.674], [1.189, 4.68, 8.033], [5.832, 3.13, 6.375], [5.817, 8.65, 10.774], [2.469, 7.542, 7.414], [9.342, 5.638, 5.486], [2.666, 3.619, 11.911], [4.588, 1.178, 11.723], [9.357, 4.074, 5.933], [6.7, 7.83, 8.399], [0.802, 9.751, 7.413], [1.49, 6.404, 9.804], [0.252, 5.694, 8.894], [4.373, 0.968, 5.835], [9.897, 6.681, 7.894], [2.63, 5.498, 5.951], [8.371, 8.301, 10.541], [3.447, 0.871, 8.836], [9.228, 3.095, 12.204], [0.743, 10.019, 10.126], [6.072, 1.6, 11.353], [7.626, 4.953, 11.236], [7.42, 2.819, 6.655], [1.883, 1.278, 8.653], [8.756, 8.447, 15.43], [0.444, 3.66, 5.845], [4.423, 2.023, 8.271], [1.805, 4.212, 6.576], [0.62, 0.262, 8.652], [10.187, 8.13, 12.416], [3.784, 10.035, 7.975], [9.432, 7.019, 6.354], [6.34, 7.835, 6.821], [4.801, 0.16, 13.011], [9.83, 4.824, 9.924], [7.059, 8.807, 9.711], [2.525, 4.611, 13.171], [8.34, 2.939, 5.247], [7.462, 1.465, 7.588], [7.7, 8.614, 13.078], [3.76, 0.548, 10.414], [6.841, 5.254, 12.642], [8.836, 8.981, 11.965], [2.447, 3.748, 18.963], [3.541, 6.37, 6.999], [8.438, 3.956, 7.331], [7.449, 10.378, 9.444], [2.795, 9.296, 5.677], [8.797, 3.908, 10.809], [5.598, 9.187, 6.257], [8.952, 0.117, 11.952], [0.24, 7.899, 5.81], [4.831, 7.526, 11.404], [7.67, 3.107, 21.735], [3.636, 1.089, 20.043], [4.522, 1.397, 18.214], [3.264, 4.693, 20.044], [7.67, 10.108, 21.736], [3.832, 1.353, 22.232], [2.893, 0.825, 14.971], [1.166, 6.602, 23.328], [7.714, 1.355, 23.692], [10.198, 6.604, 21.934], [10.197, 3.104, 21.936], [7.482, 3.043, 19.454], [2.461, 4.853, 23.704], [1.166, 3.102, 23.328], [1.544, 5.024, 18.329], [1.344, 2.564, 19.137], [8.872, 1.413, 20.062], [7.713, 4.854, 23.691], [6.421, 3.102, 23.322], [1.329, 8.0, 19.588], [9.084, 4.853, 22.22], [10.222, 1.638, 18.515], [4.588, 10.297, 14.924], [7.431, 10.139, 19.599], [0.02, 1.352, 23.748], [7.957, 2.786, 14.877], [0.62, 10.305, 18.685], [5.274, 1.352, 23.753], [0.178, 7.322, 17.029], [8.412, 0.183, 17.862], [1.167, 10.102, 23.328], [0.02, 4.854, 23.75], [2.42, 6.606, 21.746], [6.237, 1.328, 19.373], [10.122, 5.31, 17.768], [6.817, 4.754, 19.907], [10.2, 8.406, 18.69], [10.196, 10.102, 21.937], [4.946, 5.824, 15.403], [6.501, 8.626, 18.799], [4.944, 10.102, 21.94], [6.42, 6.601, 23.321], [2.461, 1.356, 23.705], [5.273, 8.351, 23.753], [1.826, 8.151, 16.049], [9.084, 1.353, 22.22], [3.439, 10.271, 17.831], [2.419, 3.107, 21.745], [7.671, 6.606, 21.735], [6.99, 6.592, 19.218], [2.969, 7.321, 17.496], [2.461, 8.355, 23.702], [3.833, 8.352, 22.231], [8.871, 8.75, 20.106], [3.053, 6.67, 19.408], [5.274, 4.852, 23.753], [7.713, 8.354, 23.69], [0.873, 9.753, 15.346], [2.511, 9.946, 19.603], [7.653, 1.396, 16.382], [0.019, 8.351, 23.75], [4.945, 3.102, 21.94], [9.312, 3.678, 18.73], [6.421, 10.101, 23.322], [9.084, 8.352, 22.22], [3.584, 3.113, 17.98], [9.172, 6.521, 18.988], [6.972, 3.014, 17.413], [4.945, 6.602, 21.939], [3.832, 4.852, 22.232], [2.419, 10.108, 21.746], [4.981, 6.473, 18.882], [1.596, 8.572, 11.51], [3.747, 8.453, 20.143], [5.581, 0.909, 16.391], [0.348, 1.232, 11.771], [6.792, 4.691, 15.644], [1.328, 2.96, 11.341], [5.144, 7.466, 16.858], [7.08, 6.19, 17.258], [0.513, 1.563, 13.943], [6.128, 8.832, 15.267], [9.692, 6.912, 14.451], [9.977, 3.169, 14.799], [3.501, 6.278, 13.94], [1.47, 6.91, 14.58], [9.729, 5.049, 15.797], [3.7, 2.416, 12.262], [3.644, 8.529, 15.225], [7.437, 1.868, 12.857], [9.802, 2.034, 16.592], [7.6, 0.299, 14.569]]}, "structure_after_r2SCAN": {"cell_angstrom": [10.5, 10.5, 29.0], "elements": "O O O O O O Si O Si Si Si O O O O O Si Si Si O O O O O O Si Si Si O O O Si O O O O Si O O O O Si O O O O Si Si O O Si Si O O Si O O O O O Si Si Si Si O O O Si O O O Si O O Hf O O Hf O Hf O O O Hf O Hf O O O O Hf O Hf Hf Hf Hf O O O O O O Hf O O O Hf O Hf O O O O Hf O O Hf Hf O O O Hf O O Hf O Hf O O O Hf Hf O O O Hf Hf O O O O Hf O O Lu O O Lu Dy O Dy O O O Lu Lu Lu O O O O Lu O O", "tags": "10111001101101000101001001100010000101111001000010001111001111100101010121112212222122111221211121121122211112112222121221122112211122122111222111111111111111111111", "positions_angstrom": [[8.234, 2.659, 9.884], [5.072, 6.774, 6.544], [5.552, 6.528, 11.955], [6.038, 4.185, 13.071], [3.512, 8.0, 12.168], [7.881, 7.636, 6.207], [1.552, 8.604, 6.55], [3.987, 7.207, 9.868], [3.057, 5.912, 9.674], [4.148, 9.952, 6.382], [1.388, 0.688, 14.222], [7.779, 6.064, 13.479], [2.979, 3.093, 6.451], [1.578, 10.448, 12.738], [3.766, 5.393, 8.274], [9.77, 1.144, 8.639], [4.413, 2.364, 6.683], [7.484, 9.57, 14.563], [8.202, 1.289, 9.043], [3.162, 4.938, 10.963], [1.189, 4.68, 8.033], [5.832, 3.13, 6.375], [5.702, 8.91, 10.637], [2.469, 7.542, 7.414], [9.342, 5.638, 5.486], [2.345, 3.69, 11.774], [4.554, 1.506, 11.564], [9.357, 4.074, 5.933], [6.7, 7.83, 8.399], [0.802, 9.751, 7.413], [1.46, 6.464, 9.743], [0.252, 5.694, 8.894], [4.373, 0.968, 5.835], [9.897, 6.681, 7.894], [2.63, 5.498, 5.951], [8.227, 8.341, 10.563], [3.447, 0.871, 8.836], [9.194, 3.289, 12.088], [0.692, 10.034, 10.125], [5.926, 2.087, 11.02], [7.491, 5.01, 10.981], [7.42, 2.819, 6.655], [1.883, 1.278, 8.653], [8.614, 8.811, 15.397], [0.444, 3.66, 5.845], [4.423, 2.023, 8.271], [1.805, 4.212, 6.576], [0.62, 0.262, 8.652], [9.962, 8.431, 12.44], [3.784, 10.035, 7.975], [9.432, 7.019, 6.354], [6.34, 7.835, 6.821], [5.047, 0.758, 12.965], [9.804, 4.905, 9.906], [6.997, 8.869, 9.65], [1.886, 4.461, 13.121], [8.34, 2.939, 5.247], [7.462, 1.465, 7.588], [7.5, 8.923, 13.047], [3.756, 0.609, 10.418], [6.741, 5.444, 12.368], [8.627, 9.197, 11.904], [2.467, 4.316, 18.495], [3.541, 6.37, 6.999], [8.438, 3.956, 7.331], [7.417, 10.403, 9.368], [2.795, 9.296, 5.677], [8.723, 4.0, 10.69], [5.598, 9.187, 6.257], [8.759, 0.313, 11.709], [0.24, 7.899, 5.81], [4.762, 7.73, 11.185], [7.61, 3.639, 21.211], [3.571, 1.644, 19.544], [4.525, 1.983, 17.814], [3.269, 5.255, 19.568], [7.609, 10.64, 21.212], [3.771, 1.885, 21.708], [2.744, 1.391, 14.708], [1.106, 7.134, 22.804], [7.653, 1.887, 23.168], [10.138, 7.136, 21.41], [10.137, 3.636, 21.412], [7.439, 3.591, 19.049], [2.4, 5.385, 23.18], [1.106, 3.634, 22.804], [1.507, 5.568, 17.915], [1.379, 3.134, 18.683], [8.824, 1.931, 19.557], [7.653, 5.386, 23.167], [6.36, 3.634, 22.798], [1.22, 8.599, 18.685], [9.023, 5.385, 21.696], [10.249, 2.252, 18.139], [4.457, 10.882, 14.847], [7.431, 10.617, 19.136], [-0.04, 1.885, 23.224], [7.922, 3.185, 14.502], [0.605, 10.949, 18.215], [5.214, 1.884, 23.229], [0.134, 7.644, 16.356], [8.495, 0.471, 17.379], [1.106, 10.634, 22.804], [-0.041, 5.386, 23.226], [2.36, 7.138, 21.222], [6.257, 1.83, 18.893], [10.078, 5.838, 17.383], [6.675, 5.284, 19.438], [9.992, 9.124, 17.845], [10.136, 10.634, 21.413], [4.701, 6.092, 14.907], [6.454, 9.106, 18.429], [4.884, 10.634, 21.416], [6.36, 7.133, 22.797], [2.4, 1.888, 23.181], [5.213, 8.883, 23.229], [1.838, 8.363, 15.45], [9.023, 1.885, 21.696], [3.553, 10.824, 17.321], [2.358, 3.639, 21.221], [7.611, 7.138, 21.211], [6.866, 7.086, 18.694], [2.89, 7.61, 16.891], [2.401, 8.887, 23.178], [3.772, 8.884, 21.707], [9.0, 9.354, 19.548], [2.911, 7.205, 18.904], [5.213, 5.384, 23.229], [7.652, 8.886, 23.166], [0.844, 10.116, 15.308], [2.445, 10.482, 19.044], [7.744, 1.888, 16.052], [-0.041, 8.883, 23.226], [4.884, 3.634, 21.416], [9.293, 4.282, 18.448], [6.36, 10.633, 22.798], [9.024, 8.884, 21.696], [3.592, 3.706, 17.486], [9.0, 7.199, 18.292], [7.032, 3.547, 17.025], [4.884, 7.134, 21.415], [3.771, 5.384, 21.708], [2.358, 10.641, 21.222], [4.854, 7.022, 18.382], [1.469, 8.657, 11.72], [3.606, 8.97, 19.62], [5.622, 1.606, 16.004], [0.196, 1.328, 11.593], [6.618, 4.978, 15.297], [1.204, 3.022, 10.916], [5.0, 7.787, 16.307], [6.872, 6.605, 16.722], [0.288, 1.763, 13.715], [6.033, 9.465, 15.219], [9.511, 7.254, 14.316], [9.979, 3.64, 14.302], [3.366, 6.056, 13.345], [1.478, 7.268, 13.796], [9.656, 5.395, 15.472], [3.498, 2.612, 12.087], [3.573, 9.095, 14.814], [7.228, 2.076, 12.686], [9.784, 2.58, 16.239], [7.749, 0.67, 14.361]]}, "notes_on_the_results": {"known_limit": "Where our DFT code holds a lanthanide's 4f shell in the core, it uses pslibrary's PAW files with an added f projector. That projector was set by agreement with VASP, so a repeat in VASP isn't wholly independent. "}, "run_times": ["melt and quench of 2 cells with the learned potential PET-MAD, 64 runs (164 atoms): 2,667 to 5,602 s each on 4 vCPUs (AMD EPYC, Intel Xeon).", "r²SCAN relaxation in our DFT code, 127 runs (164 atoms): 112 to 2,844 s each on 16 vCPUs (AMD EPYC, Intel Xeon).", "HSE06 single point in our DFT code, 4 runs (164 atoms): 563 to 2,771 s each on 16 vCPUs (AMD EPYC, Intel Xeon)."]}